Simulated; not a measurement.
{"material": "amorphous SiO₂/largely crystalline HfO₂ with an oxide layer of Eu, at 3.6×10¹⁴ cations/cm²", "family": "thinner and thicker dipole layers between amorphous silica and largely crystalline hafnia", "design": {"dopant": "Eu", "codopant": null, "share": 50, "cations": 4}, "added_cations_1e14_per_cm2": {"Eu": 3.63}, "method": "Learned potentials made this structure. NEP89 quenched the two films, and PET-MAD relaxed them, and then, with every mass set to 25 u, melted the middle of the stack at 5000 K, held it at 3200 K for 4.5 ps, cooled it to 1400 K in 9 ps and then to 100 K, and relaxed it. r²SCAN in VASP at 420 eV (PAW, Γ point, dipole correction) then relaxed it for up to 12 steps, towards 0.12 eV/Å. Atoms tagged 0 stayed where the potentials put them, and those tagged 2 moved as one body. A threshold shift is the vacuum step of a blank, which is the same stack with a layer of HfO₂, less this stack's. The learned potential is poor for open 4f shells, so it melted Y in place of Eu, and only the DFT relaxation tells the two apart. There Eu is trivalent, with its 4f electrons held in the core, so their levels are left out of the gap. Our DFT code has no PAW file of Eu, Gd or Yb with 4f in the core, so VASP calculated these cells. The undoped ones are our DFT code's. The blank's layer has as many cations as this one. What HSE06 adds to the blank is taken from a blank with eight. No cell was tested for whether bonds still join the silica to the hafnia.", "check_against_measurements": "At this dose the method failed its check. With La, Al and Y, mean shifts from the blank were 0.165 V off, where predicting no shift gives 0.166, though the three came out in the measured order. From the stack with no layer, which wasn't the check's zero, they were 0.05 V off. The measured values were interpolated or scaled from other doses, and the other elements and quantities are unchecked at this one. No measured shift was compared for Eu.", "limits": "There is no silicon channel, gate metal or fixed charge, and the layer was put at the interface by hand. The potentials have no explicit long-range electrostatics. PET-MAD's energies favour large dipoles more than r²SCAN's do, so it probably exaggerates differences between layers. The slab's free faces can set its gap. The melt's height is fixed by an assumed volume for each oxide, which the added thickness mostly repeats.", "note": "This is one small glass. Its step scatters from glass to glass by 0.6 to 1.2 V, depending on the layer, so only the mean of many is a prediction. A state's shares are of its weight inside VASP's PAW spheres, and another division would give other shares.", "zero_of_the_shifts": "The blank only adds HfO₂ to HfO₂, which should shift nothing, yet its vacuum step lies 0.21 ± 0.05 V from that of the stack with no layer, for an unknown cause. So the zero of these shifts is unsure by about that much, and those from the blank were mostly more negative than the measured ones.", "threshold_shift_of_all_cells_V": {"mean": -0.26, "standard_error": 0.078, "cells": 127, "mean_from_the_stack_with_no_layer": -0.049}, "r2SCAN": {"vacuum_step_hafnia_less_silica_eV": -0.922, "slab_gap_eV": 3.788, "highest_filled_state_shares": {"O": 0.92, "Si": 0.0, "Hf": 0.07, "Eu": 0.01}, "lowest_empty_state_shares": {"O": 0.19, "Si": 0.0, "Hf": 0.8, "Eu": 0.0}, "threshold_shift_V": -0.454, "largest_force_left_eV_per_angstrom": 0.19, "dopants": {"Eu": {"effective_coordination_number": 5.39, "oxygen_bond_angstrom": 2.318, "share_of_its_oxygens_on_Si": 0.73, "share_of_its_oxygens_on_Hf": 0.6}}, "Si_O_Si_bridges": 38, "oxygens_on_one_Si": 20, "O_O_bonds": 0}, "structure_from_the_learned_potentials": {"cell_angstrom": [10.5, 10.5, 28.0], "elements": "O O O O Si O O Si O O O Si O O Si O O Si O O O O O O O O O O Si O Si O Si O O Si O Si O O O O Si O Si O O Si O O Si Si Si O O Si O O O O O Si Si O Si Si O Si Si Si O O O O O O O O O O Hf Hf Hf Hf Hf O Hf O O Hf Hf O O O O O O O O Hf O O O Hf Hf O Hf O O Hf Hf O Hf O O Hf O O O O O O Hf O O Hf Hf Hf O O Hf Hf Hf O Hf O O O O O O O O O O O O Eu O Eu Eu O Eu O", "tags": "0100001010110000100011001011011001110111011010101010100011111110001101102121212122212111221212222211221212211112222121111221121121112222111112211111111111", "positions_angstrom": [[1.927, 1.31, 7.708], [5.141, 7.842, 9.594], [3.949, 4.829, 5.937], [0.362, 1.265, 5.587], [1.901, 1.433, 6.075], [4.692, 8.739, 5.453], [3.235, 8.922, 15.137], [2.369, 4.428, 6.067], [1.689, 0.548, 13.095], [0.579, 6.617, 7.51], [0.212, 6.61, 12.053], [7.911, 3.134, 14.777], [9.398, 4.539, 7.288], [5.057, 4.369, 8.137], [8.849, 8.543, 6.132], [2.846, 0.21, 5.56], [1.418, 8.85, 11.815], [0.757, 1.27, 8.824], [10.086, 7.746, 5.411], [2.122, 8.178, 5.932], [3.485, 4.904, 14.656], [6.557, 6.556, 12.054], [7.41, 8.107, 5.5], [7.438, 3.297, 8.513], [5.394, 3.296, 10.399], [5.612, 6.641, 6.746], [5.396, 10.478, 9.559], [3.586, 10.444, 11.523], [5.364, 5.053, 6.706], [0.779, 4.004, 11.956], [3.998, 3.648, 11.152], [6.166, 9.104, 7.571], [8.04, 3.655, 7.036], [2.7, 3.661, 10.184], [0.337, 5.099, 9.64], [8.726, 8.616, 9.277], [9.86, 1.13, 8.02], [3.171, 3.782, 15.818], [5.435, 9.103, 16.412], [0.382, 2.624, 9.625], [2.357, 2.89, 5.513], [7.99, 10.047, 9.759], [6.384, 7.078, 10.458], [6.804, 4.389, 6.225], [1.094, 3.834, 10.381], [1.598, 4.3, 7.522], [6.175, 0.886, 11.735], [5.981, 8.136, 6.263], [6.462, 8.876, 11.525], [1.528, 5.65, 5.312], [4.552, 8.014, 15.538], [9.491, 1.085, 6.432], [6.183, 4.103, 9.244], [8.904, 10.156, 5.981], [3.611, 9.394, 7.759], [0.962, 7.053, 5.993], [3.91, 5.037, 11.994], [10.173, 8.463, 9.988], [7.861, 7.452, 9.923], [1.308, 0.389, 10.152], [6.497, 5.534, 9.842], [6.604, 10.229, 10.638], [4.63, 0.952, 12.276], [8.875, 8.168, 7.706], [4.966, 9.235, 8.65], [0.256, 5.11, 8.026], [9.192, 2.727, 13.86], [10.454, 8.147, 11.577], [3.306, 9.262, 6.159], [1.94, 10.377, 11.603], [3.979, 2.431, 12.229], [8.444, 2.309, 6.212], [2.546, 6.626, 22.626], [2.936, 7.942, 18.611], [2.542, 1.377, 22.629], [4.27, 0.776, 16.801], [6.044, 9.066, 22.685], [9.278, 7.839, 18.994], [4.291, 1.416, 20.675], [5.435, 7.511, 14.267], [9.545, 5.255, 21.154], [4.295, 2.67, 22.259], [0.796, 7.918, 22.256], [0.891, 0.801, 18.223], [7.793, 7.919, 22.256], [7.211, 9.715, 14.433], [0.709, 7.671, 18.633], [9.529, 4.309, 19.132], [7.794, 1.419, 20.674], [0.795, 2.668, 22.257], [1.008, 4.087, 18.37], [2.545, 9.067, 22.688], [2.748, 0.118, 19.032], [0.796, 4.14, 20.868], [0.79, 1.418, 20.673], [2.545, 3.818, 22.686], [9.543, 6.623, 22.627], [7.792, 6.669, 20.672], [2.724, 2.462, 14.938], [4.298, 9.5, 18.249], [6.043, 6.626, 22.626], [9.545, 3.814, 22.68], [5.629, 0.239, 19.018], [2.547, 0.005, 21.16], [7.456, 8.172, 13.25], [6.044, 1.377, 22.629], [6.044, 5.255, 21.156], [8.642, 4.013, 15.983], [10.25, 2.527, 17.518], [9.305, 5.897, 15.915], [4.541, 2.06, 18.429], [7.794, 9.392, 20.869], [6.044, 0.006, 21.159], [9.545, 9.063, 22.68], [6.045, 3.817, 22.683], [2.619, 0.388, 14.876], [4.292, 6.667, 20.67], [9.472, 0.719, 19.056], [7.783, 6.646, 16.842], [7.088, 4.112, 13.784], [2.529, 5.314, 19.039], [4.294, 4.14, 20.869], [4.294, 7.917, 22.256], [1.139, 0.762, 16.106], [4.283, 3.578, 16.968], [7.795, 2.67, 22.257], [5.971, 0.338, 15.393], [8.438, 2.527, 18.888], [4.294, 9.39, 20.87], [0.266, 6.192, 17.313], [4.248, 6.361, 18.496], [7.427, 7.155, 18.678], [9.546, 0.005, 21.157], [0.798, 9.391, 20.87], [2.545, 5.255, 21.156], [7.794, 4.142, 20.868], [6.529, 2.605, 18.425], [0.702, 9.376, 17.802], [8.497, 6.593, 14.135], [1.708, 4.168, 16.465], [5.634, 8.032, 18.748], [9.545, 1.373, 22.629], [0.794, 6.666, 20.672], [0.184, 5.034, 14.4], [9.194, 8.709, 12.424], [4.64, 0.598, 13.898], [4.289, 6.765, 16.529], [5.408, 5.426, 13.608], [7.076, 1.956, 15.48], [1.89, 5.527, 13.119], [0.346, 2.75, 15.348], [2.257, 2.543, 18.581], [9.237, 4.941, 12.761], [6.078, 5.537, 19.051]]}, "structure_after_r2SCAN": {"cell_angstrom": [10.5, 10.5, 28.0], "elements": "O O O O Si O O Si O O O Si O O Si O O Si O O O O O O O O O O Si O Si O Si O O Si O Si O O O O Si O Si O O Si O O Si Si Si O O Si O O O O O Si Si O Si Si O Si Si Si O O O O O O O O O O Hf Hf Hf Hf Hf O Hf O O Hf Hf O O O O O O O O Hf O O O Hf Hf O Hf O O Hf Hf O Hf O O Hf O O O O O O Hf O O Hf Hf Hf O O Hf Hf Hf O Hf O O O O O O O O O O O O Eu O Eu Eu O Eu O", "tags": "0100001010110000100011001011011001110111011010101010100011111110001101102121212122212111221212222211221212211112222121111221121121112222111112211111111111", "positions_angstrom": [[1.927, 1.31, 7.708], [5.144, 7.856, 9.594], [3.949, 4.829, 5.937], [0.362, 1.265, 5.587], [1.901, 1.433, 6.075], [4.692, 8.739, 5.453], [3.116, 9.253, 15.095], [2.369, 4.428, 6.067], [1.649, 0.758, 13.021], [0.579, 6.617, 7.51], [-0.08, 6.834, 11.811], [7.705, 3.396, 14.611], [9.398, 4.539, 7.288], [5.057, 4.369, 8.137], [8.849, 8.543, 6.132], [2.846, 0.21, 5.56], [1.365, 8.965, 11.827], [0.757, 1.27, 8.824], [10.086, 7.746, 5.411], [2.122, 8.178, 5.932], [3.203, 5.279, 14.52], [6.493, 6.713, 11.937], [7.41, 8.107, 5.5], [7.438, 3.297, 8.513], [5.389, 3.534, 10.458], [5.612, 6.641, 6.746], [5.31, 10.547, 9.482], [3.581, 10.566, 11.514], [5.364, 5.053, 6.706], [0.709, 4.142, 11.946], [3.952, 3.855, 11.156], [6.166, 9.104, 7.571], [8.04, 3.655, 7.036], [2.664, 3.806, 10.168], [0.279, 5.112, 9.629], [8.664, 8.808, 9.216], [9.86, 1.13, 8.02], [2.935, 4.131, 15.646], [5.35, 9.413, 16.292], [0.397, 2.639, 9.622], [2.357, 2.89, 5.513], [7.894, 10.236, 9.622], [6.403, 7.061, 10.342], [6.804, 4.389, 6.225], [1.055, 3.874, 10.394], [1.598, 4.3, 7.522], [6.108, 1.188, 11.564], [5.981, 8.136, 6.263], [6.413, 9.213, 11.548], [1.528, 5.65, 5.312], [4.468, 8.376, 15.366], [9.491, 1.085, 6.432], [6.208, 4.14, 9.225], [8.904, 10.156, 5.981], [3.611, 9.394, 7.759], [0.962, 7.053, 5.993], [3.841, 5.27, 11.928], [10.117, 8.789, 9.916], [7.842, 7.671, 9.967], [1.332, 0.426, 10.128], [6.717, 5.586, 9.671], [6.544, 10.457, 10.555], [4.595, 1.151, 12.202], [8.875, 8.168, 7.706], [4.966, 9.235, 8.65], [0.256, 5.11, 8.026], [8.925, 3.014, 13.599], [10.338, 8.42, 11.499], [3.306, 9.262, 6.159], [1.938, 10.493, 11.603], [3.897, 2.605, 12.181], [8.444, 2.309, 6.212], [2.246, 6.964, 22.319], [2.677, 8.226, 18.231], [2.242, 1.715, 22.322], [4.038, 1.084, 16.551], [5.744, 9.404, 22.377], [8.996, 8.114, 18.69], [3.991, 1.754, 20.367], [5.327, 8.007, 14.039], [9.245, 5.593, 20.847], [3.995, 3.007, 21.952], [0.496, 8.256, 21.949], [0.602, 1.107, 17.969], [7.493, 8.257, 21.949], [7.229, 10.029, 14.393], [0.426, 7.995, 18.357], [9.232, 4.61, 18.838], [7.494, 1.757, 20.367], [0.495, 3.006, 21.95], [0.729, 4.382, 18.115], [2.245, 9.405, 22.381], [2.465, 0.42, 18.748], [0.496, 4.478, 20.561], [0.49, 1.756, 20.365], [2.245, 4.156, 22.379], [9.243, 6.961, 22.319], [7.492, 7.006, 20.364], [2.615, 2.786, 14.766], [4.026, 9.795, 18.02], [5.743, 6.963, 22.319], [9.245, 4.152, 22.372], [5.352, 0.565, 18.756], [2.247, 0.343, 20.852], [7.362, 8.525, 13.153], [5.744, 1.714, 22.322], [5.744, 5.593, 20.848], [8.456, 4.319, 15.759], [10.017, 2.816, 17.26], [9.092, 6.182, 15.691], [4.242, 2.374, 18.2], [7.494, 9.73, 20.561], [5.744, 0.343, 20.852], [9.245, 9.401, 22.373], [5.745, 4.155, 22.376], [2.585, 0.729, 14.837], [3.992, 7.004, 20.362], [9.169, 1.029, 18.775], [7.525, 6.941, 16.562], [6.774, 4.297, 13.664], [2.246, 5.632, 18.76], [3.994, 4.478, 20.562], [3.994, 8.255, 21.949], [1.009, 1.068, 15.917], [4.029, 3.984, 16.822], [7.495, 3.007, 21.95], [5.94, 0.597, 15.313], [8.145, 2.838, 18.581], [3.994, 9.728, 20.563], [0.033, 6.489, 17.08], [3.98, 6.64, 18.205], [7.131, 7.473, 18.376], [9.246, 0.343, 20.85], [0.498, 9.729, 20.563], [2.245, 5.592, 20.849], [7.494, 4.479, 20.56], [6.229, 2.931, 18.188], [0.382, 9.695, 17.535], [8.238, 6.848, 13.949], [1.446, 4.466, 16.238], [5.334, 8.33, 18.53], [9.245, 1.711, 22.322], [0.494, 7.004, 20.365], [-0.072, 5.38, 14.188], [9.144, 9.042, 12.381], [4.648, 0.823, 13.818], [4.262, 7.027, 16.234], [5.236, 5.8, 13.669], [7.022, 2.209, 15.451], [1.684, 5.918, 12.929], [0.172, 3.003, 15.021], [2.006, 2.853, 18.326], [8.922, 5.209, 12.487], [5.8, 5.858, 18.764]]}, "run_times": ["melt and quench of 2 cells with the learned potential PET-MAD, 64 runs (154 atoms): 1,886 to 5,614 s each on 4 vCPUs (AMD EPYC, Intel Xeon).", "r²SCAN relaxation in VASP, 127 runs (154 atoms): 874 to 3,984 s each on 16 vCPUs (AMD EPYC, Intel Xeon).", "HSE06 single point in VASP, 4 runs (154 atoms): 1,485 to 1,872 s each on 16 vCPUs (AMD EPYC, Intel Xeon)."]}